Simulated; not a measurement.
{"formula": "Fe2(HPO3)F2", "space_group": "Pnma", "property": "band gap and magnetic moments under pressure", "method": {"name": "r²SCAN+U (U = 2.5 eV on Fe), from cells of slightly less and more volume with the shape and atoms relaxed, at 0 K", "program": "dft", "known_error": "In our tests of r²SCAN on nine mostly stiff crystals without moments, the gap's dE/d ln V was on average 1.0 eV from the measured one and its dE/dP 7 meV per GPa, though a soft crystal's error per GPa can be many times that, and those tests say nothing of a magnet's slopes."}, "notes": ["The remaining notes are on the crystal's structure and ground state.", "In our tests on oxides, the gap in r²SCAN with a U missed measured ones by 0.5 eV on average, and was about as often too wide as too narrow.", "r²SCAN+U can choose the wrong magnetic order, or give one to a crystal that really has none."], "structure": {"cell": {"a": 7.347, "b": 10.058, "c": 5.496}, "sites": [["Fe", "8d", 0.0979, 0.0617, 0.2476], ["H", "4c", 0.2579, 0.25, 0.8149], ["P", "4c", 0.3366, 0.25, 0.5847], ["O", "4c", 0.1821, 0.25, 0.3935], ["O", "8d", 0.0469, 0.6243, 0.0641], ["F", "8d", 0.1524, 0.5465, 0.5817]], "relaxed_in": "r²SCAN+U (U = 2.5 eV on Fe)", "starting_structure": "a calculated one from the Materials Project"}, "values": {"gap_slope_with_pressure_meV_per_GPa": -16.8, "gap_slope_with_log_volume_eV": 1.25, "least_direct_gap_slope_with_log_volume_eV": 1.25, "log_moment_slope_with_log_volume": 0.03, "hydrostatic_bulk_modulus_GPa": 74.5}, "ground_state": {"method": "r²SCAN+U", "program": "dft", "energy_above_hull_meV_per_atom": 0, "band_gap_eV": 3.38, "magnetic_order": "antiferromagnetic"}, "notes_on_the_results": {"notes": ["With 2% less and more volume (steps of 0.02 in ln V), and the shape and atoms relaxed, in the same magnetic order, the pressure changes by +1.55 and −1.43 GPa, which is a bulk modulus of 74.5 GPa. Each 1% of volume changes a by 0.23%, b by 0.20% and c by 0.57%.", "The r²SCAN+U gap changes by −25 meV when squeezed and by +25 meV when stretched, so dE/d ln V is 1.25 eV and dE/dP is −16.8 meV per GPa.", "The gap stays direct, so the least direct gap has nearly the same slope.", "The integral of the spin density's size, which is 0.87 μB per atom, changes by −0.06% when squeezed and by +0.06% when stretched, so d ln m/d ln V is 0.03."]}, "run_times": {"this_property": ["r²SCAN+U relaxation in a fixed cell, 6 runs (36 atoms, 96 k-points, spin-polarised): from 55 s (2 steps) to 2.2 min (6 steps) on 16 vCPUs (AMD EPYC), summing to 9.4 min.", "r²SCAN+U single point with band energies, 3 runs (36 atoms, 96 k-points, bands at 34 k-points, spin-polarised): 36 to 77 s each on 16 vCPUs, summing to 3.1 min.", "Together these used 3.3 vCPU-hours."]}}